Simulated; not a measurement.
{"material": "amorphous P₀.₉Hf₀.₁O₂.₄₅ on GaN", "family": "amorphous insulators on GaN and silicon carbide", "design": {"channel": "GaN", "host": "P", "guest": "Hf", "share": 0.1, "nitrogen": 0}, "what": "one periodic stack of amorphous P₀.₉Hf₀.₁O₂.₄₅ and GaN(0001), with two interfaces", "formula": "Ga120Hf3H18N120O90P30", "method": "Quenched from the melt with the learned potential PET-MAD, and partly relaxed in r²SCAN with the channel's inner planes held. The barriers use this stack's line-up, HSE06 edges for the channel, and dielectric-dependent PBE0 edges for the vibrating glass. The channel is two mirrored halves, whose backs are capped with hydrogen and face each other across a gap.", "check_against_measurements": {"summary": "Barriers for holes were compared with 18 photoemission values from three groups, mostly of simple oxides on GaN. A change of insulator within one group's values was 0.63 eV off, against 1.03 eV for predicting no change, but among the metal oxides alone it was hardly better than predicting no change. Barriers for electrons failed the same check (1.6 eV off, no better than no change), and oxynitrides, the interface's own dipole and the other properties are unchecked.", "properties": {"barrier for holes": {"bar": "missed, with an error in a change of 0.63 eV, where 0.5 was allowed and predicting no change gives 1.03", "least_change_taken_as_resolved": "0.65 eV"}}, "failed": {"barrier for electrons": "an error in a change of 1.63 eV, against a bar of 0.50 and 1.60 for predicting no change"}}, "known_limit": "Against 12 measured cases on GaN and SiC, ten of this method's conduction edges were within about 0.8 eV, as often high as low. MgO's was about 3 eV too low, and that of an oxide of Al and Ti 1.5 eV too high. So a change in the barrier for electrons between insulators was no better than predicting none.", "caveats": ["By our own rule, a cell is partly crystallised if its cations' strongest Bragg peak is over half a perfect crystal's. Glassy ones have 0.15 to 0.4 of it, and some lie between.", "The hybrid's gaps of these glasses can miss those of real films by about 2 eV either way. Silica's is 9.9 eV against a measured 8.9 (Afanas'ev and Stesmans, 2000), and MgO's barriers on GaN are 2.3 eV for holes and 0.1 for electrons, against a measured 1.2 and 2.8 (Supardan and colleagues, 2019)."], "quench_ps": 13.8, "partly_crystallised": false, "strongest_bragg_peak_of_the_cations": 0.215, "barriers_ev": {"electrons": null, "holes": null}, "r2scan_gap_at_one_k_point_ev": 0.121, "largest_force_left_ev_angstrom": 0.141, "structure_from_learned_potential": {"lattice_angstrom": [[9.567, 5.524, 0.0], [-9.567, 5.524, 0.0], [0.0, 0.0, 52.865]], "sites_fractional": [["Ga", 0.9972, 0.5008, 0.5358], ["Ga", 0.1541, 0.8247, 0.5337], ["Ga", 0.0004, 0.0047, 0.5271], ["Ga", 0.167, 0.3381, 0.5308], ["Ga", 0.3391, 0.6705, 0.532], ["Ga", 0.33, 0.1659, 0.5295], ["Ga", 0.5088, 0.4954, 0.5328], ["Ga", 0.6679, 0.8311, 0.5269], ["Ga", 0.4963, 0.0006, 0.5293], ["Ga", 0.6664, 0.3295, 0.5279], ["Ga", 0.8346, 0.6717, 0.53], ["Ga", 0.8312, 0.1638, 0.53], ["N", 0.1701, 0.6647, 0.5206], ["N", 0.3262, 0.9956, 0.5193], ["N", 0.1689, 0.1726, 0.5177], ["N", 0.3438, 0.5045, 0.5208], ["N", 0.5007, 0.8351, 0.5185], ["N", 0.4977, 0.3299, 0.5183], ["N", 0.6642, 0.6618, 0.5183], ["N", 0.8317, 0.9992, 0.5167], ["N", 0.6649, 0.1627, 0.5178], ["N", 0.8338, 0.5008, 0.5196], ["N", 0.0009, 0.8368, 0.5179], ["N", 0.9976, 0.3323, 0.5188], ["Ga", 0.1666, 0.6659, 0.4829], ["Ga", 0.3314, 0.9987, 0.4819], ["Ga", 0.1675, 0.1685, 0.481], ["Ga", 0.3355, 0.5011, 0.4825], ["Ga", 0.499, 0.8331, 0.4813], ["Ga", 0.4993, 0.3334, 0.4813], ["Ga", 0.6661, 0.6647, 0.4813], ["Ga", 0.8333, 0.0008, 0.4804], ["Ga", 0.6667, 0.1658, 0.481], ["Ga", 0.8352, 0.5005, 0.4822], ["Ga", 0.001, 0.8335, 0.4812], ["Ga", 0.9998, 0.3339, 0.4821], ["N", 0.0, 0.5, 0.4695], ["N", 0.1667, 0.8333, 0.4695], ["N", 0.0, 0.0, 0.4695], ["N", 0.1667, 0.3333, 0.4695], ["N", 0.3333, 0.6667, 0.4695], ["N", 0.3333, 0.1667, 0.4695], ["N", 0.5, 0.5, 0.4695], ["N", 0.6667, 0.8333, 0.4695], ["N", 0.5, 0.0, 0.4695], ["N", 0.6667, 0.3333, 0.4695], ["N", 0.8333, 0.6667, 0.4695], ["N", 0.8333, 0.1667, 0.4695], ["Ga", 0.0, 0.5, 0.4325], ["Ga", 0.1667, 0.8333, 0.4325], ["Ga", 0.0, 0.0, 0.4325], ["Ga", 0.1667, 0.3333, 0.4325], ["Ga", 0.3333, 0.6667, 0.4325], ["Ga", 0.3333, 0.1667, 0.4325], ["Ga", 0.5, 0.5, 0.4325], ["Ga", 0.6667, 0.8333, 0.4325], ["Ga", 0.5, 0.0, 0.4325], ["Ga", 0.6667, 0.3333, 0.4325], ["Ga", 0.8333, 0.6667, 0.4325], ["Ga", 0.8333, 0.1667, 0.4325], ["N", 0.1667, 0.6667, 0.4204], ["N", 0.3333, 1.0, 0.4204], ["N", 0.1667, 0.1667, 0.4204], ["N", 0.3333, 0.5, 0.4204], ["N", 0.5, 0.8333, 0.4204], ["N", 0.5, 0.3333, 0.4204], ["N", 0.6667, 0.6667, 0.4204], ["N", 0.8333, 1.0, 0.4204], ["N", 0.6667, 0.1667, 0.4204], ["N", 0.8333, 0.5, 0.4204], ["N", 0.0, 0.8333, 0.4204], ["N", 1.0, 0.3333, 0.4204], ["Ga", 0.1667, 0.6667, 0.3834], ["Ga", 0.3333, 1.0, 0.3834], ["Ga", 0.1667, 0.1667, 0.3834], ["Ga", 0.3333, 0.5, 0.3834], ["Ga", 0.5, 0.8333, 0.3834], ["Ga", 0.5, 0.3333, 0.3834], ["Ga", 0.6667, 0.6667, 0.3834], ["Ga", 0.8333, 1.0, 0.3834], ["Ga", 0.6667, 0.1667, 0.3834], ["Ga", 0.8333, 0.5, 0.3834], ["Ga", 0.0, 0.8333, 0.3834], ["Ga", 1.0, 0.3333, 0.3834], ["N", 0.0, 0.5, 0.3712], ["N", 0.1667, 0.8333, 0.3712], ["N", 0.0, 0.0, 0.3712], ["N", 0.1667, 0.3333, 0.3712], ["N", 0.3333, 0.6667, 0.3712], ["N", 0.3333, 0.1667, 0.3712], ["N", 0.5, 0.5, 0.3712], ["N", 0.6667, 0.8333, 0.3712], ["N", 0.5, 0.0, 0.3712], ["N", 0.6667, 0.3333, 0.3712], ["N", 0.8333, 0.6667, 0.3712], ["N", 0.8333, 0.1667, 0.3712], ["Ga", 0.0, 0.5, 0.3342], ["Ga", 0.1667, 0.8333, 0.3342], ["Ga", 0.0, 0.0, 0.3342], ["Ga", 0.1667, 0.3333, 0.3342], ["Ga", 0.3333, 0.6667, 0.3342], ["Ga", 0.3333, 0.1667, 0.3342], ["Ga", 0.5, 0.5, 0.3342], ["Ga", 0.6667, 0.8333, 0.3342], ["Ga", 0.5, 0.0, 0.3342], ["Ga", 0.6667, 0.3333, 0.3342], ["Ga", 0.8333, 0.6667, 0.3342], ["Ga", 0.8333, 0.1667, 0.3342], ["N", 0.1667, 0.6667, 0.3221], ["N", 0.3333, 1.0, 0.3221], ["N", 0.1667, 0.1667, 0.3221], ["N", 0.3333, 0.5, 0.3221], ["N", 0.5, 0.8333, 0.3221], ["N", 0.5, 0.3333, 0.3221], ["N", 0.6667, 0.6667, 0.3221], ["N", 0.8333, 1.0, 0.3221], ["N", 0.6667, 0.1667, 0.3221], ["N", 0.8333, 0.5, 0.3221], ["N", 0.0, 0.8333, 0.3221], ["N", 1.0, 0.3333, 0.3221], ["H", 0.3333, 1.0, 0.3028], ["H", 0.1667, 0.1667, 0.3028], ["H", 0.3333, 0.5, 0.3028], ["H", 0.5, 0.8333, 0.3028], ["H", 0.6667, 0.6667, 0.3028], ["H", 0.6667, 0.1667, 0.3028], ["H", 0.8333, 0.5, 0.3028], ["H", 0.0, 0.8333, 0.3028], ["H", 1.0, 0.3333, 0.3028], ["Ga", 0.9984, 0.4976, 0.0005], ["Ga", 0.1655, 0.8318, 0.0006], ["Ga", 0.0001, 0.0057, 0.9978], ["Ga", 0.1683, 0.3346, 0.0017], ["Ga", 0.3339, 0.6651, 0.0011], ["Ga", 0.3364, 0.1723, 0.0002], ["Ga", 0.5022, 0.5031, 0.0025], ["Ga", 0.6731, 0.8279, 0.9982], ["Ga", 0.498, 0.9957, 0.9992], ["Ga", 0.6669, 0.3325, 0.002], ["Ga", 0.8295, 0.6592, 0.0016], ["Ga", 0.8321, 0.1663, 0.9999], ["N", 0.1646, 0.6641, 0.0124], ["N", 0.3334, 0.0024, 0.0113], ["N", 0.1668, 0.1652, 0.012], ["N", 0.3335, 0.5017, 0.0136], ["N", 0.5062, 0.8323, 0.011], ["N", 0.5024, 0.3349, 0.0129], ["N", 0.6673, 0.6664, 0.0136], ["N", 0.8326, 0.9998, 0.0108], ["N", 0.6624, 0.1607, 0.0122], ["N", 0.8346, 0.4977, 0.0136], ["N", 0.9983, 0.835, 0.0102], ["N", 0.0002, 0.3315, 0.0122], ["Ga", 0.1661, 0.6658, 0.0493], ["Ga", 0.334, 0.0008, 0.0488], ["Ga", 0.1664, 0.1658, 0.0491], ["Ga", 0.3332, 0.5006, 0.0499], ["Ga", 0.5019, 0.8335, 0.0485], ["Ga", 0.5003, 0.3334, 0.0497], ["Ga", 0.6666, 0.6673, 0.0498], ["Ga", 0.8332, 0.9997, 0.0484], ["Ga", 0.6659, 0.1651, 0.0491], ["Ga", 0.8338, 0.4999, 0.0499], ["Ga", 0.0, 0.8343, 0.0485], ["Ga", 1.0, 0.3331, 0.0492], ["N", 0.0, 0.5, 0.0612], ["N", 0.1667, 0.8333, 0.0612], ["N", 0.0, 0.0, 0.0612], ["N", 0.1667, 0.3333, 0.0612], ["N", 0.3333, 0.6667, 0.0612], ["N", 0.3333, 0.1667, 0.0612], ["N", 0.5, 0.5, 0.0612], ["N", 0.6667, 0.8333, 0.0612], ["N", 0.5, 0.0, 0.0612], ["N", 0.6667, 0.3333, 0.0612], ["N", 0.8333, 0.6667, 0.0612], ["N", 0.8333, 0.1667, 0.0612], ["Ga", 0.0, 0.5, 0.0983], ["Ga", 0.1667, 0.8333, 0.0983], ["Ga", 0.0, 0.0, 0.0983], ["Ga", 0.1667, 0.3333, 0.0983], ["Ga", 0.3333, 0.6667, 0.0983], ["Ga", 0.3333, 0.1667, 0.0983], ["Ga", 0.5, 0.5, 0.0983], ["Ga", 0.6667, 0.8333, 0.0983], ["Ga", 0.5, 0.0, 0.0983], ["Ga", 0.6667, 0.3333, 0.0983], ["Ga", 0.8333, 0.6667, 0.0983], ["Ga", 0.8333, 0.1667, 0.0983], ["N", 0.1667, 0.6667, 0.1104], ["N", 0.3333, 1.0, 0.1104], ["N", 0.1667, 0.1667, 0.1104], ["N", 0.3333, 0.5, 0.1104], ["N", 0.5, 0.8333, 0.1104], ["N", 0.5, 0.3333, 0.1104], ["N", 0.6667, 0.6667, 0.1104], ["N", 0.8333, 1.0, 0.1104], ["N", 0.6667, 0.1667, 0.1104], ["N", 0.8333, 0.5, 0.1104], ["N", 0.0, 0.8333, 0.1104], ["N", 1.0, 0.3333, 0.1104], ["Ga", 0.1667, 0.6667, 0.1474], ["Ga", 0.3333, 1.0, 0.1474], ["Ga", 0.1667, 0.1667, 0.1474], ["Ga", 0.3333, 0.5, 0.1474], ["Ga", 0.5, 0.8333, 0.1474], ["Ga", 0.5, 0.3333, 0.1474], ["Ga", 0.6667, 0.6667, 0.1474], ["Ga", 0.8333, 1.0, 0.1474], ["Ga", 0.6667, 0.1667, 0.1474], ["Ga", 0.8333, 0.5, 0.1474], ["Ga", 0.0, 0.8333, 0.1474], ["Ga", 1.0, 0.3333, 0.1474], ["N", 0.0, 0.5, 0.1595], ["N", 0.1667, 0.8333, 0.1595], ["N", 0.0, 0.0, 0.1595], ["N", 0.1667, 0.3333, 0.1595], ["N", 0.3333, 0.6667, 0.1595], ["N", 0.3333, 0.1667, 0.1595], ["N", 0.5, 0.5, 0.1595], ["N", 0.6667, 0.8333, 0.1595], ["N", 0.5, 0.0, 0.1595], ["N", 0.6667, 0.3333, 0.1595], ["N", 0.8333, 0.6667, 0.1595], ["N", 0.8333, 0.1667, 0.1595], ["Ga", 0.0, 0.5, 0.1965], ["Ga", 0.1667, 0.8333, 0.1965], ["Ga", 0.0, 0.0, 0.1965], ["Ga", 0.1667, 0.3333, 0.1965], ["Ga", 0.3333, 0.6667, 0.1965], ["Ga", 0.3333, 0.1667, 0.1965], ["Ga", 0.5, 0.5, 0.1965], ["Ga", 0.6667, 0.8333, 0.1965], ["Ga", 0.5, 0.0, 0.1965], ["Ga", 0.6667, 0.3333, 0.1965], ["Ga", 0.8333, 0.6667, 0.1965], ["Ga", 0.8333, 0.1667, 0.1965], ["N", 0.1667, 0.6667, 0.2086], ["N", 0.3333, 1.0, 0.2086], ["N", 0.1667, 0.1667, 0.2086], ["N", 0.3333, 0.5, 0.2086], ["N", 0.5, 0.8333, 0.2086], ["N", 0.5, 0.3333, 0.2086], ["N", 0.6667, 0.6667, 0.2086], ["N", 0.8333, 1.0, 0.2086], ["N", 0.6667, 0.1667, 0.2086], ["N", 0.8333, 0.5, 0.2086], ["N", 0.0, 0.8333, 0.2086], ["N", 1.0, 0.3333, 0.2086], ["H", 0.3333, 1.0, 0.2279], ["H", 0.1667, 0.1667, 0.2279], ["H", 0.3333, 0.5, 0.2279], ["H", 0.5, 0.8333, 0.2279], ["H", 0.6667, 0.6667, 0.2279], ["H", 0.6667, 0.1667, 0.2279], ["H", 0.8333, 0.5, 0.2279], ["H", 0.0, 0.8333, 0.2279], ["H", 1.0, 0.3333, 0.2279], ["O", 0.3272, 0.9983, 0.9043], ["O", 0.9547, 0.8293, 0.9534], ["O", 0.6928, 0.4061, 0.737], ["P", 0.1272, 0.5265, 0.8427], ["Hf", 0.3523, 0.1784, 0.9196], ["P", 0.3217, 0.8154, 0.9564], ["O", 0.6472, 0.3022, 0.6493], ["O", 0.4754, 0.6069, 0.8113], ["P", 0.6202, 0.6769, 0.8238], ["O", 0.6812, 0.8324, 0.5623], ["O", 0.1527, 0.4391, 0.8235], ["O", 0.6086, 0.0264, 0.686], ["P", 0.3518, 0.9776, 0.6233], ["P", 0.2337, 0.8405, 0.905], ["O", 0.786, 0.4376, 0.8456], ["O", 0.5355, 0.1911, 0.7091], ["O", 0.8008, 0.5152, 0.587], ["P", 0.6089, 0.0804, 0.7113], ["O", 0.5891, 0.5729, 0.7369], ["O", 0.3443, 0.357, 0.9291], ["O", 0.9487, 0.9639, 0.9158], ["O", 0.3049, 0.7951, 0.9272], ["O", 0.1939, 0.3905, 0.5648], ["O", 0.2053, 0.8549, 0.8421], ["P", 0.8001, 0.6628, 0.786], ["O", 0.3096, 0.0588, 0.6033], ["O", 0.8295, 0.2006, 0.9653], ["P", 0.3458, 0.3666, 0.9575], ["P", 0.9277, 0.6745, 0.5804], ["P", 0.716, 0.9593, 0.5778], ["O", 0.5695, 0.4773, 0.5678], ["O", 0.9967, 0.0959, 0.5584], ["O", 0.5434, 0.3134, 0.8594], ["O", 0.4731, 0.4984, 0.9678], ["O", 0.8761, 0.9073, 0.8568], ["O", 0.1754, 0.0392, 0.9377], ["P", 0.7862, 0.726, 0.9511], ["P", 0.8999, 0.5877, 0.8355], ["P", 0.2202, 0.0568, 0.5809], ["O", 0.9961, 0.7509, 0.6032], ["O", 0.575, 0.0113, 0.7359], ["O", 0.2088, 0.3519, 0.9674], ["P", 0.3187, 0.8237, 0.8529], ["O", 0.6481, 0.5835, 0.8394], ["Hf", 0.8818, 0.7971, 0.8869], ["O", 0.2968, 0.4076, 0.7708], ["O", 0.7649, 0.2476, 0.715], ["O", 0.7567, 0.2433, 0.6107], ["O", 0.4669, 0.3247, 0.757], ["O", 0.578, 0.3285, 0.6054], ["O", 0.6453, 0.2982, 0.5624], ["O", 0.4532, 0.9534, 0.9642], ["O", 0.758, 0.6935, 0.9238], ["O", 0.2761, 0.7799, 0.8819], ["O", 0.2686, 0.9279, 0.6458], ["O", 0.999, 0.0591, 0.9635], ["O", 0.4557, 0.9809, 0.5649], ["P", 0.6005, 0.4643, 0.7499], ["O", 0.7235, 0.2987, 0.8841], ["O", 0.3255, 0.2512, 0.7964], ["O", 0.7505, 0.0895, 0.5633], ["O", 0.3758, 0.724, 0.5686], ["O", 0.1027, 0.9519, 0.8728], ["O", 0.9551, 0.4639, 0.9658], ["O", 0.0806, 0.7756, 0.9082], ["P", 0.7336, 0.8986, 0.8618], ["O", 0.3304, 0.6892, 0.9661], ["P", 0.8226, 0.3307, 0.9572], ["P", 0.6396, 0.2456, 0.6227], ["O", 0.7179, 0.8028, 0.9644], ["O", 0.9676, 0.39, 0.5659], ["O", 0.6912, 0.7923, 0.8843], ["O", 0.9064, 0.7463, 0.7679], ["O", 0.2715, 0.6743, 0.8413], ["O", 0.9019, 0.4038, 0.6647], ["P", 0.6809, 0.3233, 0.7119], ["P", 0.0887, 0.4045, 0.5826], ["O", 0.772, 0.6078, 0.9684], ["O", 0.5102, 0.088, 0.625], ["O", 0.3473, 0.8543, 0.6058], ["O", 0.4624, 0.9276, 0.8484], ["O", 0.7264, 0.7347, 0.8], ["O", 0.0177, 0.2436, 0.5972], ["P", 0.1589, 0.9724, 0.8461], ["O", 0.5587, 0.2573, 0.9193], ["O", 0.2074, 0.1572, 0.7519], ["O", 0.6367, 0.8094, 0.837], ["O", 0.8477, 0.7269, 0.5636], ["O", 0.721, 0.4298, 0.6906], ["O", 0.1464, 0.5088, 0.6024], ["O", 0.9332, 0.6937, 0.8553], ["O", 0.3483, 0.3509, 0.8435], ["P", 0.0197, 0.9811, 0.941], ["O", 0.0236, 0.6557, 0.56], ["O", 0.7309, 0.0281, 0.8641], ["O", 0.09, 0.9809, 0.8235], ["O", 0.0778, 0.4763, 0.8681], ["O", 0.1914, 0.8161, 0.9663], ["O", 0.8118, 0.3365, 0.9278], ["P", 0.7958, 0.4447, 0.6617], ["O", 0.3209, 0.1089, 0.848], ["P", 0.3081, 0.271, 0.7673], ["P", 0.9928, 0.106, 0.5866], ["P", 0.3804, 0.2574, 0.8588], ["O", 0.3336, 0.2477, 0.886], ["O", 0.1018, 0.0682, 0.5972], ["P", 0.6464, 0.4085, 0.5798], ["O", 0.6774, 0.5127, 0.7773], ["O", 0.3075, 0.1872, 0.5654], ["O", 0.6884, 0.3216, 0.9676], ["O", 0.3611, 0.2361, 0.9659], ["O", 0.6472, 0.0841, 0.9136], ["O", 0.7265, 0.5315, 0.8857], ["O", 0.857, 0.6083, 0.8091], ["Hf", 0.3107, 0.4171, 0.8086], ["P", 0.4341, 0.8618, 0.5821], ["O", 0.0232, 0.5652, 0.8276], ["P", 0.6754, 0.2262, 0.9114], ["P", 0.6948, 0.4084, 0.8704], ["O", 0.5843, 0.9112, 0.5954], ["O", 0.1578, 0.9293, 0.5647], ["O", 0.8034, 0.5662, 0.6493], ["O", 0.8426, 0.9909, 0.5965]]}, "structure_after_r2scan": {"lattice_angstrom": [[9.567, 5.524, 0.0], [-9.567, 5.524, 0.0], [0.0, 0.0, 52.865]], "sites_fractional": [["Ga", 0.9973, 0.5033, 0.5358], ["Ga", 0.1528, 0.826, 0.534], ["Ga", 0.0009, 0.0056, 0.5277], ["Ga", 0.1664, 0.3387, 0.5308], ["Ga", 0.3392, 0.6717, 0.5325], ["Ga", 0.3303, 0.1669, 0.5299], ["Ga", 0.5083, 0.4965, 0.5327], ["Ga", 0.6683, 0.8324, 0.5273], ["Ga", 0.4961, 0.0012, 0.5296], ["Ga", 0.6663, 0.3308, 0.528], ["Ga", 0.8343, 0.6726, 0.5299], ["Ga", 0.8312, 0.1647, 0.5303], ["N", 0.1703, 0.6661, 0.5207], ["N", 0.3264, 0.9967, 0.5193], ["N", 0.1692, 0.1733, 0.5178], ["N", 0.3435, 0.5059, 0.5206], ["N", 0.5009, 0.836, 0.5186], ["N", 0.4975, 0.3305, 0.5181], ["N", 0.6641, 0.6633, 0.5181], ["N", 0.8324, 0.0003, 0.5168], ["N", 0.6647, 0.1637, 0.5178], ["N", 0.8339, 0.5022, 0.5193], ["N", 0.0008, 0.8381, 0.5178], ["N", 0.9971, 0.3329, 0.5187], ["Ga", 0.1667, 0.6661, 0.4831], ["Ga", 0.3313, 0.9989, 0.4822], ["Ga", 0.1676, 0.1686, 0.4812], ["Ga", 0.3356, 0.5015, 0.4827], ["Ga", 0.499, 0.8332, 0.4815], ["Ga", 0.4991, 0.3333, 0.4814], ["Ga", 0.666, 0.665, 0.4813], ["Ga", 0.8335, 0.0009, 0.4806], ["Ga", 0.6666, 0.1658, 0.4811], ["Ga", 0.8352, 0.5007, 0.4821], ["Ga", 0.0011, 0.8339, 0.4813], ["Ga", 0.9996, 0.3338, 0.4822], ["N", 0.0, 0.5, 0.4695], ["N", 0.1667, 0.8333, 0.4695], ["N", 0.0, 0.0, 0.4695], ["N", 0.1667, 0.3333, 0.4695], ["N", 0.3333, 0.6667, 0.4695], ["N", 0.3333, 0.1667, 0.4695], ["N", 0.5, 0.5, 0.4695], ["N", 0.6667, 0.8333, 0.4695], ["N", 0.5, 0.0, 0.4695], ["N", 0.6667, 0.3333, 0.4695], ["N", 0.8333, 0.6667, 0.4695], ["N", 0.8333, 0.1667, 0.4695], ["Ga", 0.0, 0.5, 0.4325], ["Ga", 0.1667, 0.8333, 0.4325], ["Ga", 0.0, 0.0, 0.4325], ["Ga", 0.1667, 0.3333, 0.4325], ["Ga", 0.3333, 0.6667, 0.4325], ["Ga", 0.3333, 0.1667, 0.4325], ["Ga", 0.5, 0.5, 0.4325], ["Ga", 0.6667, 0.8333, 0.4325], ["Ga", 0.5, 0.0, 0.4325], ["Ga", 0.6667, 0.3333, 0.4325], ["Ga", 0.8333, 0.6667, 0.4325], ["Ga", 0.8333, 0.1667, 0.4325], ["N", 0.1667, 0.6667, 0.4204], ["N", 0.3333, 1.0, 0.4204], ["N", 0.1667, 0.1667, 0.4204], ["N", 0.3333, 0.5, 0.4204], ["N", 0.5, 0.8333, 0.4204], ["N", 0.5, 0.3333, 0.4204], ["N", 0.6667, 0.6667, 0.4204], ["N", 0.8333, 1.0, 0.4204], ["N", 0.6667, 0.1667, 0.4204], ["N", 0.8333, 0.5, 0.4204], ["N", 0.0, 0.8333, 0.4204], ["N", 1.0, 0.3333, 0.4204], ["Ga", 0.1667, 0.6667, 0.3834], ["Ga", 0.3333, 1.0, 0.3834], ["Ga", 0.1667, 0.1667, 0.3834], ["Ga", 0.3333, 0.5, 0.3834], ["Ga", 0.5, 0.8333, 0.3834], ["Ga", 0.5, 0.3333, 0.3834], ["Ga", 0.6667, 0.6667, 0.3834], ["Ga", 0.8333, 1.0, 0.3834], ["Ga", 0.6667, 0.1667, 0.3834], ["Ga", 0.8333, 0.5, 0.3834], ["Ga", 0.0, 0.8333, 0.3834], ["Ga", 1.0, 0.3333, 0.3834], ["N", 0.0, 0.5, 0.3712], ["N", 0.1667, 0.8333, 0.3712], ["N", 0.0, 0.0, 0.3712], ["N", 0.1667, 0.3333, 0.3712], ["N", 0.3333, 0.6667, 0.3712], ["N", 0.3333, 0.1667, 0.3712], ["N", 0.5, 0.5, 0.3712], ["N", 0.6667, 0.8333, 0.3712], ["N", 0.5, 0.0, 0.3712], ["N", 0.6667, 0.3333, 0.3712], ["N", 0.8333, 0.6667, 0.3712], ["N", 0.8333, 0.1667, 0.3712], ["Ga", 0.0, 0.5, 0.3342], ["Ga", 0.1667, 0.8333, 0.3342], ["Ga", 0.0, 0.0, 0.3342], ["Ga", 0.1667, 0.3333, 0.3342], ["Ga", 0.3333, 0.6667, 0.3342], ["Ga", 0.3333, 0.1667, 0.3342], ["Ga", 0.5, 0.5, 0.3342], ["Ga", 0.6667, 0.8333, 0.3342], ["Ga", 0.5, 0.0, 0.3342], ["Ga", 0.6667, 0.3333, 0.3342], ["Ga", 0.8333, 0.6667, 0.3342], ["Ga", 0.8333, 0.1667, 0.3342], ["N", 0.1667, 0.6667, 0.3221], ["N", 0.3333, 1.0, 0.3221], ["N", 0.1667, 0.1667, 0.3221], ["N", 0.3333, 0.5, 0.3221], ["N", 0.5, 0.8333, 0.3221], ["N", 0.5, 0.3333, 0.3221], ["N", 0.6667, 0.6667, 0.3221], ["N", 0.8333, 1.0, 0.3221], ["N", 0.6667, 0.1667, 0.3221], ["N", 0.8333, 0.5, 0.3221], ["N", 0.0, 0.8333, 0.3221], ["N", 1.0, 0.3333, 0.3221], ["H", 0.3333, 1.0, 0.3028], ["H", 0.1667, 0.1667, 0.3028], ["H", 0.3333, 0.5, 0.3028], ["H", 0.5, 0.8333, 0.3028], ["H", 0.6667, 0.6667, 0.3028], ["H", 0.6667, 0.1667, 0.3028], ["H", 0.8333, 0.5, 0.3028], ["H", 0.0, 0.8333, 0.3028], ["H", 1.0, 0.3333, 0.3028], ["Ga", 0.9984, 0.4973, 0.9995], ["Ga", 0.1636, 0.8313, 0.0014], ["Ga", 0.001, 0.007, 0.9984], ["Ga", 0.1693, 0.334, 0.0005], ["Ga", 0.3329, 0.6638, 0.0012], ["Ga", 0.337, 0.1727, 0.0006], ["Ga", 0.5027, 0.5029, 0.0017], ["Ga", 0.6729, 0.8282, 0.9978], ["Ga", 0.4953, 0.9936, 0.9985], ["Ga", 0.6667, 0.3323, 0.0015], ["Ga", 0.8293, 0.6598, 0.0009], ["Ga", 0.8319, 0.1661, 0.9998], ["N", 0.1635, 0.6627, 0.0127], ["N", 0.3331, 0.0021, 0.0115], ["N", 0.1678, 0.1665, 0.0124], ["N", 0.3339, 0.5009, 0.0133], ["N", 0.5056, 0.832, 0.0107], ["N", 0.504, 0.3362, 0.0131], ["N", 0.6672, 0.6664, 0.0133], ["N", 0.8322, 0.9998, 0.011], ["N", 0.6609, 0.1595, 0.0119], ["N", 0.8351, 0.4983, 0.0131], ["N", 0.997, 0.8352, 0.0108], ["N", 0.0015, 0.332, 0.0118], ["Ga", 0.1657, 0.6652, 0.0493], ["Ga", 0.3341, 0.001, 0.0488], ["Ga", 0.1666, 0.1664, 0.0491], ["Ga", 0.3332, 0.5002, 0.0496], ["Ga", 0.5019, 0.8337, 0.0483], ["Ga", 0.5008, 0.3339, 0.0496], ["Ga", 0.6665, 0.6671, 0.0495], ["Ga", 0.8328, 0.9997, 0.0484], ["Ga", 0.6655, 0.1649, 0.0488], ["Ga", 0.834, 0.5, 0.0495], ["Ga", 0.9994, 0.8341, 0.0486], ["Ga", 0.0005, 0.3335, 0.0488], ["N", 0.0, 0.5, 0.0612], ["N", 0.1667, 0.8333, 0.0612], ["N", 0.0, 0.0, 0.0612], ["N", 0.1667, 0.3333, 0.0612], ["N", 0.3333, 0.6667, 0.0612], ["N", 0.3333, 0.1667, 0.0612], ["N", 0.5, 0.5, 0.0612], ["N", 0.6667, 0.8333, 0.0612], ["N", 0.5, 0.0, 0.0612], ["N", 0.6667, 0.3333, 0.0612], ["N", 0.8333, 0.6667, 0.0612], ["N", 0.8333, 0.1667, 0.0612], ["Ga", 0.0, 0.5, 0.0983], ["Ga", 0.1667, 0.8333, 0.0983], ["Ga", 0.0, 0.0, 0.0983], ["Ga", 0.1667, 0.3333, 0.0983], ["Ga", 0.3333, 0.6667, 0.0983], ["Ga", 0.3333, 0.1667, 0.0983], ["Ga", 0.5, 0.5, 0.0983], ["Ga", 0.6667, 0.8333, 0.0983], ["Ga", 0.5, 0.0, 0.0983], ["Ga", 0.6667, 0.3333, 0.0983], ["Ga", 0.8333, 0.6667, 0.0983], ["Ga", 0.8333, 0.1667, 0.0983], ["N", 0.1667, 0.6667, 0.1104], ["N", 0.3333, 1.0, 0.1104], ["N", 0.1667, 0.1667, 0.1104], ["N", 0.3333, 0.5, 0.1104], ["N", 0.5, 0.8333, 0.1104], ["N", 0.5, 0.3333, 0.1104], ["N", 0.6667, 0.6667, 0.1104], ["N", 0.8333, 1.0, 0.1104], ["N", 0.6667, 0.1667, 0.1104], ["N", 0.8333, 0.5, 0.1104], ["N", 0.0, 0.8333, 0.1104], ["N", 1.0, 0.3333, 0.1104], ["Ga", 0.1667, 0.6667, 0.1474], ["Ga", 0.3333, 1.0, 0.1474], ["Ga", 0.1667, 0.1667, 0.1474], ["Ga", 0.3333, 0.5, 0.1474], ["Ga", 0.5, 0.8333, 0.1474], ["Ga", 0.5, 0.3333, 0.1474], ["Ga", 0.6667, 0.6667, 0.1474], ["Ga", 0.8333, 1.0, 0.1474], ["Ga", 0.6667, 0.1667, 0.1474], ["Ga", 0.8333, 0.5, 0.1474], ["Ga", 0.0, 0.8333, 0.1474], ["Ga", 1.0, 0.3333, 0.1474], ["N", 0.0, 0.5, 0.1595], ["N", 0.1667, 0.8333, 0.1595], ["N", 0.0, 0.0, 0.1595], ["N", 0.1667, 0.3333, 0.1595], ["N", 0.3333, 0.6667, 0.1595], ["N", 0.3333, 0.1667, 0.1595], ["N", 0.5, 0.5, 0.1595], ["N", 0.6667, 0.8333, 0.1595], ["N", 0.5, 0.0, 0.1595], ["N", 0.6667, 0.3333, 0.1595], ["N", 0.8333, 0.6667, 0.1595], ["N", 0.8333, 0.1667, 0.1595], ["Ga", 0.0, 0.5, 0.1965], ["Ga", 0.1667, 0.8333, 0.1965], ["Ga", 0.0, 0.0, 0.1965], ["Ga", 0.1667, 0.3333, 0.1965], ["Ga", 0.3333, 0.6667, 0.1965], ["Ga", 0.3333, 0.1667, 0.1965], ["Ga", 0.5, 0.5, 0.1965], ["Ga", 0.6667, 0.8333, 0.1965], ["Ga", 0.5, 0.0, 0.1965], ["Ga", 0.6667, 0.3333, 0.1965], ["Ga", 0.8333, 0.6667, 0.1965], ["Ga", 0.8333, 0.1667, 0.1965], ["N", 0.1667, 0.6667, 0.2086], ["N", 0.3333, 1.0, 0.2086], ["N", 0.1667, 0.1667, 0.2086], ["N", 0.3333, 0.5, 0.2086], ["N", 0.5, 0.8333, 0.2086], ["N", 0.5, 0.3333, 0.2086], ["N", 0.6667, 0.6667, 0.2086], ["N", 0.8333, 1.0, 0.2086], ["N", 0.6667, 0.1667, 0.2086], ["N", 0.8333, 0.5, 0.2086], ["N", 0.0, 0.8333, 0.2086], ["N", 1.0, 0.3333, 0.2086], ["H", 0.3333, 1.0, 0.2279], ["H", 0.1667, 0.1667, 0.2279], ["H", 0.3333, 0.5, 0.2279], ["H", 0.5, 0.8333, 0.2279], ["H", 0.6667, 0.6667, 0.2279], ["H", 0.6667, 0.1667, 0.2279], ["H", 0.8333, 0.5, 0.2279], ["H", 0.0, 0.8333, 0.2279], ["H", 1.0, 0.3333, 0.2279], ["O", 0.3143, 0.9801, 0.9049], ["O", 0.9565, 0.8421, 0.9546], ["O", 0.6935, 0.456, 0.7333], ["P", 0.1215, 0.5064, 0.8468], ["Hf", 0.353, 0.1703, 0.918], ["P", 0.3063, 0.8045, 0.957], ["O", 0.6298, 0.3205, 0.6491], ["O", 0.4946, 0.6267, 0.8139], ["P", 0.6403, 0.6906, 0.8263], ["O", 0.6821, 0.8362, 0.5624], ["O", 0.148, 0.433, 0.8248], ["O", 0.5907, 0.0801, 0.6796], ["P", 0.3557, 0.984, 0.6242], ["P", 0.2059, 0.8269, 0.907], ["O", 0.7852, 0.4183, 0.8507], ["O", 0.5228, 0.2355, 0.7075], ["O", 0.7985, 0.5212, 0.5869], ["P", 0.6084, 0.1351, 0.7053], ["O", 0.616, 0.6342, 0.7452], ["O", 0.3519, 0.3509, 0.9286], ["O", 0.9649, 0.9881, 0.917], ["O", 0.2766, 0.7755, 0.9282], ["O", 0.1942, 0.3946, 0.5644], ["O", 0.2671, 0.8715, 0.8431], ["P", 0.817, 0.6536, 0.7905], ["O", 0.3067, 0.0575, 0.6035], ["O", 0.8271, 0.1981, 0.9655], ["P", 0.3519, 0.3643, 0.9571], ["P", 0.9246, 0.6792, 0.5802], ["P", 0.7164, 0.9621, 0.5782], ["O", 0.5693, 0.482, 0.5669], ["O", 0.9973, 0.0995, 0.5586], ["O", 0.533, 0.2732, 0.8539], ["O", 0.4782, 0.4992, 0.967], ["O", 0.9146, 0.9506, 0.8586], ["O", 0.1831, 0.0441, 0.9397], ["P", 0.7904, 0.7347, 0.9506], ["P", 0.8914, 0.5718, 0.8416], ["P", 0.2214, 0.0614, 0.5812], ["O", 0.9937, 0.7586, 0.6027], ["O", 0.597, 0.0678, 0.7296], ["O", 0.2154, 0.3532, 0.9666], ["P", 0.3221, 0.7956, 0.8607], ["O", 0.6547, 0.5958, 0.8439], ["Hf", 0.9067, 0.827, 0.8875], ["O", 0.3031, 0.4433, 0.773], ["O", 0.7575, 0.3067, 0.7059], ["O", 0.7579, 0.2637, 0.6126], ["O", 0.4711, 0.3678, 0.7548], ["O", 0.5705, 0.3328, 0.6043], ["O", 0.6477, 0.3046, 0.5623], ["O", 0.4386, 0.9435, 0.9639], ["O", 0.7689, 0.7074, 0.9231], ["O", 0.2134, 0.7428, 0.884], ["O", 0.2727, 0.9329, 0.6466], ["O", 0.0078, 0.0722, 0.9649], ["O", 0.4547, 0.9823, 0.565], ["P", 0.6125, 0.5061, 0.7521], ["O", 0.6929, 0.2473, 0.8844], ["O", 0.3372, 0.2796, 0.7955], ["O", 0.7504, 0.0919, 0.5635], ["O", 0.3759, 0.7276, 0.5688], ["O", 0.1198, 0.9318, 0.871], ["O", 0.9554, 0.4612, 0.9647], ["O", 0.0574, 0.7823, 0.9124], ["P", 0.7634, 0.9291, 0.8614], ["O", 0.3187, 0.6803, 0.9665], ["P", 0.8213, 0.3277, 0.9565], ["P", 0.6362, 0.2596, 0.6239], ["O", 0.7155, 0.805, 0.964], ["O", 0.969, 0.3946, 0.5657], ["O", 0.7187, 0.8194, 0.8833], ["O", 0.9356, 0.7307, 0.7743], ["O", 0.2714, 0.65, 0.8475], ["O", 0.882, 0.5175, 0.6582], ["P", 0.6643, 0.3732, 0.7078], ["P", 0.09, 0.4089, 0.5825], ["O", 0.7775, 0.615, 0.9674], ["O", 0.5125, 0.0978, 0.6248], ["O", 0.3505, 0.8601, 0.6064], ["O", 0.4676, 0.8715, 0.8677], ["O", 0.7474, 0.7333, 0.8028], ["O", 0.0165, 0.2485, 0.5968], ["P", 0.1693, 0.9436, 0.8439], ["O", 0.5466, 0.214, 0.9223], ["O", 0.2119, 0.199, 0.7514], ["O", 0.6758, 0.8369, 0.8364], ["O", 0.8456, 0.7313, 0.5631], ["O", 0.6789, 0.4767, 0.687], ["O", 0.1501, 0.5155, 0.6018], ["O", 0.9124, 0.6737, 0.8618], ["O", 0.3609, 0.3579, 0.8436], ["P", 0.0285, 0.9944, 0.9424], ["O", 0.0209, 0.6602, 0.5598], ["O", 0.7528, 0.0544, 0.8623], ["O", 0.0758, 0.8954, 0.8223], ["O", 0.0701, 0.4391, 0.8711], ["O", 0.1775, 0.8064, 0.9673], ["O", 0.8055, 0.3222, 0.9271], ["P", 0.7424, 0.499, 0.6573], ["O", 0.2942, 0.1061, 0.8403], ["P", 0.315, 0.309, 0.7671], ["P", 0.9937, 0.1104, 0.5869], ["P", 0.3764, 0.2435, 0.8552], ["O", 0.3359, 0.2226, 0.883], ["O", 0.1048, 0.0763, 0.5975], ["P", 0.6441, 0.4132, 0.5797], ["O", 0.6889, 0.5142, 0.7787], ["O", 0.3116, 0.1914, 0.5656], ["O", 0.69, 0.324, 0.9672], ["O", 0.3671, 0.2375, 0.967], ["O", 0.6588, 0.0598, 0.9174], ["O", 0.6575, 0.4572, 0.8892], ["O", 0.8422, 0.5791, 0.8148], ["Hf", 0.3235, 0.4415, 0.8105], ["P", 0.4345, 0.8648, 0.5826], ["O", 0.027, 0.5673, 0.835], ["P", 0.6681, 0.1929, 0.9129], ["P", 0.6662, 0.3616, 0.8715], ["O", 0.585, 0.9144, 0.5956], ["O", 0.1545, 0.9369, 0.5642], ["O", 0.6875, 0.5743, 0.643], ["O", 0.8436, 0.995, 0.5967]]}, "definitions": "The barrier for holes is the channel's valence edge less the insulator's, and that for electrons is the insulator's conduction edge less the channel's. By our own rule, the glass's valence edge passes over one filled level for every 20 anions, which in oxides usually puts it 0.2 to 0.7 eV under the highest, and with nitrogen can put it further. Its conduction edge passes over up to as many empty levels that are spread over fewer than ten atoms.", "notes_on_the_results": {"why_null": "Most of this design's stacks have no gap, so charge can cross their interfaces and pin the line-up. The mean barriers are left null, as are those of each stack with no gap."}, "run_times": ["r²SCAN and HSE06 on the channel's crystal (4 atoms): 11 s on 16 vCPUs (Intel Xeon).", "melt, quench and vibrations of the glass with PET-MAD, 6 runs (107 atoms): 2,508 to 2,619 s each on 4 vCPUs (AMD EPYC).", "r²SCAN relaxation of the glass in the DFT code, 6 runs (107 atoms): 429 to 899 s each on 16 vCPUs (AMD EPYC, Intel Xeon).", "levels of the glass in the DFT code, once with HSE06 and twice with dielectric-dependent PBE0, 6 runs (107 atoms): 278 to 500 s each on 16 vCPUs (AMD EPYC, Intel Xeon).", "melt and quench of the insulator on the channel with PET-MAD, 10 runs (291 atoms): 682 to 1,903 s each on 16 vCPUs (AMD EPYC, Intel Xeon).", "r²SCAN relaxation of the stack in the DFT code, 10 runs (381 atoms): 729 to 1,370 s each on 16 vCPUs (AMD EPYC, Intel Xeon)."]}